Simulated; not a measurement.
{"material": "A monolayer of SnSe, of SnS's type, at −1% biaxial strain", "series": ["A monolayer of SnSe: the biaxial strain changes"], "method": "Plane-wave PAW DFT in VASP, with static nuclei and a dipole correction, for a free-standing layer. It's relaxed in r²SCAN+rVV10 at 500 eV and 10×10 k-points, and everything is relaxed again in each of r²SCAN, PBEsol and LDA. The strain is from each method's own relaxed lattice (positive is tensile), and is held. No larger cell was tried, so an antipolar or other form could lie lower. HSE06 gives single points on the r²SCAN+rVV10 structures, at 350 eV and 8×8 k-points. Levels are generalised Kohn–Sham ones, on the mesh and the lines of symmetry, or for HSE06 on its mesh and at the main method's edges and valleys. Spin–orbit coupling is left out unless it's named, and starts with spin were tried in r²SCAN+rVV10. The layer's type of structure is assumed, and it may never have been made in that form. The polar form is tested by shaking it and relaxing it again without symmetry, in one cell. A reversal is the same in every cell, on the polar form's lattice. Its path is a climbing-image elastic band without symmetry, by way of the lowest of several forms that lie midway between the polarities. Any other of those that lies under that band's top gets a band too, and the lowest top, to within 1%, is the barrier. It's tested for a lower way beside it, by its curvatures or, if it's a midway form, by a shake. HSE06's barrier is only the highest of its energies at the summits and wells of r²SCAN+rVV10's path, and not its own saddle's. Real layers switch by nuclei and moving walls, so the barrier gives no coercive field or Curie temperature. The FFT grids are set by hand, so that compared runs share them, and VASP warns wherever one is under its accurate size.", "definitions": "The layer has two puckered planes, in a rectangular cell of 4 atoms. Its polar shift is the metals' along x (armchair), against the chalcogens that they face across the layer. The polarisation is the dipole per area, from Berry phases on the straight way from no shift, and the effective charge is a metal's share of that dipole over the shift. The barrier is the top of the path over the polar form, with that form's lattice held.", "known_errors": ["Against measurements, r²SCAN+rVV10's mean absolute error, as a share of their mean, is 0.4% for lattice constants (16 values; 8% in changes between like cases, with 15 of 16 the right way; mark met); 21% for polar displacements in the types of NbOI₂ and CuInP₂S₆ (8 values, mostly too low; 33% in changes between like cases, with 5 of 5 the right way; mark missed); 5% for the metals' pairing in NbOI₂'s type (3 values, mostly too high; 16% in changes between like cases, with 3 of 3 the right way; mark met); and it's right on whether one cell is polar, antipolar or centred for 17 of 17 compounds (mark met). The marks are our own, and were set beforehand. Nearly all those measurements are of bulk crystals, and some at room temperature. They don't include the lattices of SnS, SnSe, GeS or GeSe, on which the methods differ far more.", "Polarisations and barriers weren't checked against measurements. In an early sample of these monolayers, r²SCAN+rVV10's barriers differ from the RPA's by 4.6% (4 cases, mostly above, and 8% at worst). A barrier depends steeply on the lattice. Repeats with other shakes and four times the search found no lower form, and moved the relaxed barriers by up to 0.2 meV a cell in SnS, GeSe and In₂Se₃, and 2.5 meV (0.9%) in CuInP₂S₆.", "In an early sample, Quantum ESPRESSO differs from VASP by 0.1% (2 cases, mostly below, and 0.8% at worst) in the polarisation, and 3.0% (2 cases, and 47% at worst) in the barrier. Each such percentage is the sum of the differences' sizes over the sum of the values'. A later case can differ by more than the sample's worst.", "Band edges and gaps weren't checked against measurements. These methods' gaps, HSE06's included, are usually under a free layer's quasiparticle gap."], "doubts": ["Some of these results are doubtful; see the notes after them."], "verdict": {"r²SCAN+rVV10": "The polar form is a local minimum.", "r²SCAN": "The polar form is a local minimum.", "PBEsol": "It has no polar well of 0.1 meV a cell or more.", "LDA": "It has no polar well of 0.1 meV a cell or more.", "methods_agree_on_whether_it_has_a_stable_polar_form": "no"}, "form_relaxed_from_a_polar_start": {"r²SCAN+rVV10": {"lattice_A": [4.437, 4.134], "thickness_A": 2.96, "polar_shift_A": 0.329}, "r²SCAN": {"lattice_A": [4.562, 4.116], "thickness_A": 2.95, "polar_shift_A": 0.408}, "PBEsol": {"lattice_A": [4.194, 4.195], "thickness_A": 2.72, "polar_shift_A": -0.001}, "LDA": {"lattice_A": [4.155, 4.156], "thickness_A": 2.73, "polar_shift_A": -0.002}, "r²SCAN+rVV10_bonds_A": ["Sn: 1 Se at 2.70, 2 Se at 2.81, 2 Se at 3.29"], "tension_along_x_and_y_N_per_m": {"r²SCAN+rVV10": [-0.41, -0.64], "r²SCAN": [-0.36, -0.59], "PBEsol": [-0.9, -0.89], "LDA": [-0.96, -0.95]}, "polarisation_pC_per_m": {"r²SCAN+rVV10": 293.0, "r²SCAN": 340.0, "HSE06": 290.0}, "effective_charge_e": {"r²SCAN+rVV10": 5.1, "r²SCAN": 4.9, "HSE06": 5.1}, "gap_eV": {"r²SCAN+rVV10": 1.267, "r²SCAN": 1.348, "PBEsol": 0.586, "PBEsol with spin–orbit coupling": 0.547, "LDA": 0.552, "HSE06": 1.492}, "valence_and_conduction_edges_against_the_vacuum_above_eV": {"r²SCAN+rVV10": [-4.536, -3.269], "r²SCAN": [-4.623, -3.275], "PBEsol": [-4.038, -3.453], "PBEsol with spin–orbit coupling": [-4.036, -3.489], "LDA": [-4.167, -3.615], "HSE06": [-4.634, -3.142]}, "their_places": {"r²SCAN+rVV10": ["0.78 of the way from Γ to X", "0.80 of the way from Γ to Y"], "PBEsol with spin–orbit coupling": ["0.80 of the way from Γ to Y", "0.84 of the way from Γ to X"], "HSE06": ["0.78 of the way from Γ to X", "0.80 of the way from Γ to Y"]}}, "other_forms'_energies_on_that_lattice_meV_per_cell": {"with no polar shift": {"r²SCAN+rVV10": 55.84, "r²SCAN": 120.65, "PBEsol": 0.0, "LDA": 0.0, "HSE06": 49.07}, "with the shift turned along y": {"r²SCAN+rVV10": 54.08, "r²SCAN": 116.41}, "with the cell's two metals shifted opposite ways": {"r²SCAN+rVV10": 51.04, "r²SCAN": 79.1, "PBEsol": "relaxes to no shift", "LDA": "relaxes to no shift"}, "relaxed from a start with the two planes slid opposite ways, and the metals close together between the chalcogens": {"r²SCAN+rVV10": 229.37, "r²SCAN": 187.46, "PBEsol": 321.98, "LDA": 334.88}}, "reversal_with_the_lattice_held": {"barrier_meV_per_cell": {"r²SCAN+rVV10": 51.62, "r²SCAN": 96.03, "HSE06": 45.64}, "methods_agree_that_the_top_is_above_the_polar_form": "yes", "route": {"r²SCAN+rVV10": "By the form with the cell's two metals shifted opposite ways, with a top on each side of that.", "r²SCAN": "By the form with the cell's two metals shifted opposite ways, with a top on each side of that."}, "r²SCAN+rVV10_path": {"note": "The second half is the first one's image.", "distance_over_all_atoms_A": [0.0, 0.09, 0.17, 0.27, 0.37, 0.45], "energy_meV_per_cell": [0.0, 6.6, 23.0, 44.4, 51.6, 51.0], "polar_shift_A": [0.33, 0.27, 0.21, 0.12, 0.05, 0.0], "bonds_at_the_top_A": ["Sn: 1 Se at 2.68, 1 Se at 2.95, 1 Se at 2.97, 1 Se at 3.10, 1 Se at 3.13", "Sn: 1 Se at 2.68, 1 Se at 2.88, 1 Se at 2.91, 1 Se at 3.17, 1 Se at 3.20"], "largest_force_left_at_the_top_eV_per_A": 0.015}}, "r²SCAN+rVV10_structure_relaxed_from_a_polar_start": {"cell_A": [[4.4365, 0.0, 0.0], [0.0, 4.134, 0.0], [0.0, 0.0, 17.0]], "fractional_positions": {"Sn": "0.0824 0.0000 0.5869; 0.5824 0.5000 0.4131", "Se": "0.5083 0.5000 0.5705; 0.0083 0.0000 0.4295"}}, "notes_on_the_results": {"doubts": ["Quantum ESPRESSO wasn't run. It takes PBEsol's structures, and in PBEsol there is no stable polar form with a known path of reversal."]}, "run_times": ["r²SCAN+rVV10 relaxation in VASP, 9 runs (4 atoms): 294 to 794 s each on 16 vCPUs (AMD EPYC, Intel Xeon).", "r²SCAN+rVV10 single point and bands in VASP (4 atoms): 141 s on 32 vCPUs (AMD EPYC).", "r²SCAN+rVV10 elastic band in VASP (4 atoms): 864 s on 32 vCPUs (AMD EPYC).", "r²SCAN+rVV10 Berry phases in VASP (4 atoms): 446 s on 32 vCPUs (AMD EPYC).", "r²SCAN relaxation in VASP, 8 runs (4 atoms): 271 to 659 s each on 16 vCPUs (AMD EPYC, Intel Xeon).", "r²SCAN single point and bands in VASP (4 atoms): 111 s on 32 vCPUs (AMD EPYC).", "r²SCAN elastic band in VASP (4 atoms): 2,155 s on 32 vCPUs (AMD EPYC).", "r²SCAN Berry phases in VASP (4 atoms): 222 s on 32 vCPUs (Intel Xeon).", "PBEsol relaxation in VASP, 5 runs (4 atoms): 47 to 414 s each on 8 vCPUs (AMD EPYC, Intel Xeon).", "PBEsol single point and bands in VASP (4 atoms): 84 s on 16 vCPUs (AMD EPYC).", "PBEsol single point and bands with spin–orbit coupling in VASP (4 atoms): 230 s on 32 vCPUs (AMD EPYC).", "PBEsol relaxation in VASP (4 atoms): 336 s on 16 vCPUs (Intel Xeon).", "LDA relaxation in VASP, 5 runs (4 atoms): 37 to 403 s each on 8 vCPUs (AMD EPYC, Intel Xeon).", "LDA single point and bands in VASP (4 atoms): 84 s on 16 vCPUs (AMD EPYC).", "LDA relaxation in VASP (4 atoms): 296 s on 16 vCPUs (AMD EPYC).", "HSE06 single point in VASP, 4 runs (4 atoms): 524 to 1,123 s each on 32 vCPUs (AMD EPYC, Intel Xeon).", "r²SCAN+rVV10 single points with spin in VASP, 2 runs (4 atoms): 420 to 425 s each on 16 vCPUs (AMD EPYC, Intel Xeon).", "HSE06 Berry phases in VASP (4 atoms): 1,157 s on 16 vCPUs (AMD EPYC)."]}